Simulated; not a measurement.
{"formula": "Ti3VNi12", "space_group": "P4/mmm", "property": "magnetic ground state among collinear orders", "method": {"name": "r²SCAN", "program": "dft", "known_error": "On metals of V to Ni other than oxides and halides in our tests, it told rightly whether a magnet has a net moment or is an antiferromagnet in 82 of 96, made strong magnets' net moments 14% too large on average, and gave moments to 13 of 22 that have no magnetic order. Its competing phases and elements may have used any of our builds. Put on one zero, their energies agreed within 0.13 meV per atom in nine of ten, but about one magnetic run in fifty ended in another state."}, "notes": ["The moments are spins alone, and a site's is that within a sphere whose radius is about 0.4 of its atom's shortest bond.", "A label such as Ni2 counts that element's sites, in the structure's order.", "The polarisation is averaged over about 0.1 eV.", "Moments that are too large can reverse the polarisation's sign, as they do in iron.", "In our tests r²SCAN made most magnetic metals' net moments too large, a few by over half. A weak moment can be several times too large, and even a large one may not be real."], "caution": "Some of these results are doubtful; see the notes after them.", "structure": {"cell": {"a": 3.559, "c": 14.282}, "sites": [["Ti", "1a", 0, 0, 0], ["Ti", "2g", 0, 0, 0.2514], ["V", "1b", 0, 0, 0.5], ["Ni", "1c", 0.5, 0.5, 0], ["Ni", "1d", 0.5, 0.5, 0.5], ["Ni", "2h", 0.5, 0.5, 0.2506], ["Ni", "4i", 0, 0.5, 0.1253], ["Ni", "4i", 0, 0.5, 0.3757]], "relaxed_in": "r²SCAN", "starting_structure": "a calculated one from the Alexandria database"}, "values": {"magnetic_order": "ferromagnetic", "kind_of_order_is_decided_in_this_method": false, "net_moment_μB_per_formula_unit": 1.31, "magnetisation_T": 0.085, "site_moments_μB": {"V": 1.13, "Ni2": -0.14, "Ni5": 0.06}, "spin_polarisation_at_fermi_level_percent": 79, "list_of_orders": [{"order": "spins opposed in none of the V–V pairs at 3.56 Å and all at 14.28 Å", "energy_meV_per_magnetic_atom": -0.5}, {"order": "parallel spins", "energy_meV_per_magnetic_atom": 0}, {"order": "spins opposed in all of the V–V pairs at 3.56 Å and none at 14.28 Å", "energy_meV_per_magnetic_atom": 1.2}, {"order": "spins opposed in all of the V–V pairs at 3.56 Å and all at 14.28 Å", "energy_meV_per_magnetic_atom": 3.2}]}, "ground_state": {"method": "r²SCAN", "program": "dft", "energy_above_hull_meV_per_atom": 34}, "notes_on_the_results": {"notes": ["By their coarse meshes of k-points, the list's energies can be several meV off.", "The magnetic order is undecided, since the lowest states are too close to rank with confidence. One of them has opposed spins and no net moment, and the values are for another.", "This is the lowest state found from nine collinear starts. The list's distances and energies, per V, are from rougher runs with fewer k-points, on the structure relaxed from parallel spins. With the full k-points, and relaxed only where that promised a gain, the best other state lies 1.6 meV per V higher. The list leaves out further states, from +34 up."]}}